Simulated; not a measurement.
{"material": "Al0.75Sc0.25N with Ga on 8.33% of the cation sites, stress-free", "wanted": "its permittivity, stiffness and piezoelectric constants", "series": ["Wurtzites with 4 Ga on cation sites, in a cell of 48 formula units, stress-free: the host changes", "Al0.75Sc0.25N with 4 X on cation sites, in a cell of 48 formula units, stress-free: the element X changes", "Al0.75Sc0.25N with n Ga on cation sites, in a cell of 48 formula units, stress-free: the number n changes"], "method": "Plane-wave PAW DFT in our DFT code, at 0 K, in a neutral periodic cell of 48 formula units, Al32Sc12Ga4N48, with a smooth cutoff centred at 570 eV (510 in HSE06). Structures were searched with the learned potential PET-MAD, and relaxed on the forces of r²SCAN+rVV10. The cations are in one fixed quasi-random arrangement. The cell's a and c are relaxed, and it keeps its hexagonal shape. Values in r²SCAN, PBEsol, LDA and HSE06 are each relaxed again in that functional, on its own lattice. Gaps are between the last filled and the first empty level on four k-points that include Γ, after a search for lower electronic states. Optical permittivities and Born charges are by perturbation theory, on k-points that our DFT code refines. The ions' harmonic response, the stiffness and the Berry phases are by finite differences on the k-point (¼, ¼, ¼), and in HSE06 on those four points.", "definitions": "Permittivities are relative and at fixed strain, stiffnesses are at fixed field, and piezoelectric constants are the proper ones. All are those of one domain, with no part from moving walls, hopping defects or a change of phase. Axis 3 is c, from a cation to the anion that it bonds along c, and the tensors are averaged about it. d33f = e33/C33 and e31f = e31 − e33·C13/C33 are a clamped film's, kt² = e33²/(e33² + ε₀·ε33·C33), and the sound speed is the longitudinal one at open circuit. The effective polar frequency is that at which one vibration with all the Born charges' strength would give the ions' part of the permittivity. The shifts are means along axis 3, for a field or a strain along it, and linearity is tested only there. Coordinations are Hoppe's effective ones.", "known_errors": ["Mean errors of r²SCAN+rVV10 against measurements at room temperature, with marks that were set beforehand: undoped wurtzites' stiffness, 5% on 15 values (mark 10%); undoped wurtzites' piezoelectric constants, 17% on 6 values (mark 20%); undoped wurtzites' static permittivity, 8% on 5 values (mark 15%); AlScN's stiffness, 5% on 14 values (mark 10%) and 8% on 6 changes with doping (mark 50%); AlScN's piezoelectric constants e, 10% on 11 values (mark 20%) and 22% on 2 changes with doping (mark 50%); AlScN's piezoelectric constants d, 13% on 7 values (mark 30%); d33 in wurtzite alloys other than AlScN, 57% on 4 values (mark 30%), which misses; their gain in d33, 37% on 6 changes with doping (mark 50%); AlN alloys' coupling, 36% on 7 values (mark 30%) and 65% on 2 changes with doping (mark 50%), which misses; AlN alloys' sound speed, 6% on 5 values (mark 7%) and 20% on 3 changes with doping (mark 50%); AlN alloys' static permittivity, 19% on 8 values (mark 20%); wurtzites' optical permittivity, 12% on 11 values (mark 10%) and 37% on 5 changes with doping (mark 50%), which misses.", "For AlN and its alloys alone, the sizes were off by these amounts: static permittivity −35 to +15% (9 values); constants e −13 to +24% (14 values); constants d −22 to +28% (9 values); coupling −4 to +94% (7 values); stiffness −16 to +14% (19 values); optical permittivity −6 to −3% (3 values).", "Most alloys' measured values are films' or resonators', and laboratories differ by up to about half, so that error may not all be the method's. Strained films, GaN's piezoelectric constants and hosts other than AlN, GaN and ZnO weren't checked against measurements.", "Against denser k-meshes, in three alloys, the semilocal permittivities, stiffnesses and e33 moved by 0.2% at most, and the shears' e by under 2%.", "In 8 polar cells VASP, along our DFT code's patterns of shifts, differed on average by 12.6% in the ions' part of ε33, 1.2% in e33 and 0.3% in C33.", "In 12 nitride alloys, the standard deviation between two or three quasi-random arrangements was 0 to 8% in e33, 1 to 12% in d33f and 0 to 5% in ε33."], "phases": {"wurtzite": {"static_permittivity_33": {"r²SCAN+rVV10": 11.97, "r²SCAN": 11.99, "PBEsol": 12.76, "LDA": 12.51, "HSE06": 11.84}, "static_permittivity_11": {"r²SCAN+rVV10": 9.2, "r²SCAN": 9.23, "PBEsol": 9.75, "LDA": 9.54, "HSE06": 9.03}, "optical_permittivity_33": {"r²SCAN+rVV10": 5.09, "r²SCAN": 5.07, "PBEsol": 5.57, "LDA": 5.49, "HSE06": 4.87}, "optical_permittivity_11": {"r²SCAN+rVV10": 4.88, "r²SCAN": 4.86, "PBEsol": 5.3, "LDA": 5.24, "HSE06": 4.67}, "e33_C_per_m2": {"r²SCAN+rVV10": 2.12, "r²SCAN": 2.05, "PBEsol": 2.21, "LDA": 2.33, "HSE06": 2.13}, "e31_C_per_m2": {"r²SCAN+rVV10": -0.69, "r²SCAN": -0.66, "PBEsol": -0.71, "LDA": -0.75, "HSE06": -0.68}, "e15_C_per_m2": {"r²SCAN+rVV10": -0.28, "r²SCAN": -0.26, "PBEsol": -0.29, "LDA": -0.3, "HSE06": -0.27}, "d33_pm_per_V": {"r²SCAN+rVV10": 13.4, "r²SCAN": 12.6, "PBEsol": 16.1, "LDA": 16.8, "HSE06": 13.5}, "d31_pm_per_V": {"r²SCAN+rVV10": -5.1, "r²SCAN": -4.8, "PBEsol": -6.0, "LDA": -6.3, "HSE06": -5.1}, "d15_pm_per_V": {"r²SCAN+rVV10": -2.7, "r²SCAN": -2.5, "PBEsol": -3.0, "LDA": -3.0, "HSE06": -2.6}, "d33f_pm_per_V": {"r²SCAN+rVV10": 8.32, "r²SCAN": 7.96, "PBEsol": 9.51, "LDA": 9.72, "HSE06": 8.4}, "e31f_C_per_m2": {"r²SCAN+rVV10": -1.76, "r²SCAN": -1.66, "PBEsol": -1.91, "LDA": -2.06, "HSE06": -1.76}, "thickness_coupling_kt2_percent": {"r²SCAN+rVV10": 14.3, "r²SCAN": 13.3, "PBEsol": 15.7, "LDA": 17.0, "HSE06": 14.6}, "C33_GPa": {"r²SCAN+rVV10": 255, "r²SCAN": 257, "PBEsol": 233, "LDA": 240, "HSE06": 254}, "C11_GPa": {"r²SCAN+rVV10": 328, "r²SCAN": 327, "PBEsol": 309, "LDA": 324, "HSE06": 330}, "C12_GPa": {"r²SCAN+rVV10": 148, "r²SCAN": 145, "PBEsol": 144, "LDA": 154, "HSE06": 147}, "C13_GPa": {"r²SCAN+rVV10": 128, "r²SCAN": 125, "PBEsol": 126, "LDA": 135, "HSE06": 128}, "C44_GPa": {"r²SCAN+rVV10": 103, "r²SCAN": 103, "PBEsol": 95, "LDA": 99, "HSE06": 105}, "sound_speed_along_c_km_per_s": {"r²SCAN+rVV10": 9.09, "r²SCAN": 9.09, "PBEsol": 8.76, "LDA": 8.85, "HSE06": 9.09}, "gap_eV": {"r²SCAN+rVV10": 3.94, "r²SCAN": 3.98, "PBEsol": 3.46, "LDA": 3.43, "HSE06": 4.84}, "lattice_constants_A": {"r²SCAN+rVV10": [3.224, 5.026], "r²SCAN": [3.227, 5.039], "PBEsol": [3.229, 5.022], "LDA": [3.204, 4.974], "HSE06": [3.225, 5.025]}, "what_explains_them_in_r²SCAN+rVV10": {"c_over_a": 1.559, "mean_u": 0.3895, "least_and_most_buckling_of_a_column_A": [0.35, 0.64], "volume_per_cation_site_A3": 22.62, "density_g_per_cm3": 3.601, "by_element": {"Al": {"coordination": 4.0, "bond_A": 1.901, "bader_charge_e": 2.5, "born_charge_11_33_e": [2.61, 2.73], "shift_against_N_pm_per_MV_per_cm": 0.24, "shift_against_N_pm_per_percent_of_strain": 0.94}, "Ga": {"coordination": 4.0, "bond_A": 1.956, "bader_charge_e": 1.64, "born_charge_11_33_e": [2.65, 2.76], "shift_against_N_pm_per_MV_per_cm": 0.29, "shift_against_N_pm_per_percent_of_strain": 0.97}, "Sc": {"coordination": 4.0, "bond_A": 2.073, "bader_charge_e": 1.89, "born_charge_11_33_e": [2.99, 3.25], "shift_against_N_pm_per_MV_per_cm": 0.43, "shift_against_N_pm_per_percent_of_strain": 2.33}, "N": {"coordination": 3.8, "bond_A": 1.934, "bader_charge_e": -2.27, "born_charge_11_33_e": [-2.71, -2.86]}}, "largest_shear_stress_that_the_held_shape_leaves_GPa": 0.7, "effective_polar_frequency_11_33_per_cm": [617, 516], "ions'_part_of_the_permittivity_33": {"linear": 6.88, "between fields of ±1 MV/cm": 6.86}, "with_the_ions_clamped": {"e33_C_per_m2": -0.55, "C33_GPa": 390}, "ions'_part_of_e33_C_per_m2": {"linear": 2.67, "between strains of ±0.5%": 2.67}}}}, "changes": {"from": "AlN with Sc on 25% of the cation sites, stress-free", "the wurtzite phase's static permittivity along c": {"r²SCAN+rVV10": 0.0, "r²SCAN": 0.01, "PBEsol": -0.04, "LDA": -0.07, "HSE06": -0.02, "methods_agree_on_the_sign": "too close to tell"}, "the wurtzite phase's e33, in C/m²": {"r²SCAN+rVV10": -0.13, "r²SCAN": -0.12, "PBEsol": -0.15, "LDA": -0.16, "HSE06": -0.14, "methods_agree_on_the_sign": "yes"}, "the wurtzite phase's d33 with its plane clamped, in pm/V": {"r²SCAN+rVV10": -0.74, "r²SCAN": -0.7, "PBEsol": -1.04, "LDA": -1.12, "HSE06": -0.8, "methods_agree_on_the_sign": "yes"}, "the wurtzite phase's thickness coupling kt², in %": {"r²SCAN+rVV10": -1.8, "r²SCAN": -1.7, "PBEsol": -2.3, "LDA": -2.5, "HSE06": -2.0, "methods_agree_on_the_sign": "yes"}, "the wurtzite phase's C33, in GPa": {"r²SCAN+rVV10": 7, "r²SCAN": 6, "PBEsol": 9, "LDA": 10, "HSE06": 8, "methods_agree_on_the_sign": "yes"}}, "r²SCAN+rVV10_structure_of_the_wurtzite_phase": {"cell_A": [[9.671, 0.0, 0.0], [0.0, 11.167, 0.0], [0.0, 0.0, 10.052]], "fractional_positions": {"Al": "0.9989 0.0040 0.0002; 0.1608 0.2510 0.0035; 0.9985 0.1630 0.2513; 0.1620 0.4118 0.2491; 0.9934 0.0014 0.5022; 0.1535 0.2529 0.4995; 0.9945 0.1670 0.7518; 0.0002 0.4995 0.9998; 0.1567 0.9206 0.2575; 0.9947 0.4983 0.5029; 0.1567 0.7534 0.5068; 0.9907 0.6656 0.7482; 0.1586 0.9197 0.7472; 0.3297 0.1729 0.2617; 0.5026 0.4088 0.2588; 0.5092 0.2480 0.4991; 0.3325 0.4962 0.0094; 0.5020 0.7494 0.9976; 0.5070 0.9213 0.2576; 0.5102 0.7517 0.5052; 0.5045 0.9137 0.7457; 0.8368 0.2464 0.0009; 0.6696 0.1609 0.2577; 0.6745 0.9978 0.5039; 0.8342 0.2488 0.5024; 0.6750 0.1634 0.7466; 0.8378 0.7498 0.9981; 0.8376 0.9201 0.2532; 0.6763 0.5020 0.5040; 0.8339 0.7513 0.5035; 0.6763 0.6721 0.7523; 0.8397 0.9157 0.7486", "Ga": "0.1585 0.4153 0.7543; 0.0015 0.6703 0.2547; 0.8370 0.4152 0.7532; 0.6668 0.5027 0.9991", "Sc": "0.1559 0.7508 0.9906; 0.3301 0.9997 0.0061; 0.5031 0.2525 0.0023; 0.3326 0.9954 0.4838; 0.3281 0.1648 0.7364; 0.5060 0.4173 0.7405; 0.3322 0.6726 0.2443; 0.3280 0.4966 0.4853; 0.3337 0.6690 0.7425; 0.6731 0.9953 0.9927; 0.8357 0.4125 0.2438; 0.6692 0.6715 0.2438", "N": "0.9996 0.0029 0.1914; 0.1622 0.2472 0.1948; 0.9957 0.1638 0.4407; 0.1448 0.4108 0.4356; 0.9972 0.0049 0.6909; 0.1459 0.2530 0.6868; 0.9992 0.1682 0.9425; 0.1653 0.4165 0.9509; 0.0131 0.5064 0.1865; 0.1585 0.7636 0.1956; 0.9972 0.6642 0.4502; 0.1452 0.9119 0.4441; 0.9983 0.5039 0.6914; 0.1479 0.7560 0.6988; 0.9831 0.6550 0.9348; 0.1548 0.9269 0.9345; 0.3315 0.0035 0.2254; 0.5018 0.2438 0.2118; 0.3296 0.1840 0.4533; 0.5185 0.4123 0.4498; 0.3325 0.9828 0.6931; 0.5155 0.2398 0.6874; 0.3217 0.1741 0.9443; 0.4960 0.4271 0.9457; 0.3339 0.4839 0.2058; 0.5005 0.7682 0.1843; 0.3326 0.6844 0.4588; 0.5201 0.9110 0.4444; 0.3218 0.4935 0.6879; 0.5182 0.7528 0.6920; 0.3408 0.6591 0.9583; 0.4979 0.9062 0.9327; 0.6697 0.9999 0.2016; 0.8326 0.2340 0.1898; 0.6721 0.1621 0.4468; 0.8337 0.4141 0.4512; 0.6727 0.9978 0.6969; 0.8344 0.2473 0.6912; 0.6799 0.1710 0.9335; 0.8376 0.4121 0.9531; 0.6537 0.4938 0.1924; 0.8452 0.7613 0.1864; 0.6711 0.6659 0.4501; 0.8350 0.9153 0.4441; 0.6821 0.5121 0.6927; 0.8351 0.7540 0.6919; 0.6702 0.6726 0.9459; 0.8508 0.9092 0.9366"}}, "run_times": ["one phase's search with PET-MAD, and its r²SCAN+rVV10 relaxations in our DFT code, 2 runs (96 atoms): 196 to 245 s each on 8 vCPUs (AMD EPYC).", "r²SCAN+rVV10 relaxations and responses to fields and strains, for 1 phase, in our DFT code (96 atoms): 708 s on 16 vCPUs (AMD EPYC).", "the phases relaxed again in r²SCAN, in our DFT code, with steps from PET-MAD (96 atoms): 44 s on 8 vCPUs (AMD EPYC).", "r²SCAN relaxations and responses to fields and strains, for 1 phase, in our DFT code (96 atoms): 459 s on 16 vCPUs (AMD EPYC).", "the phases relaxed again in PBEsol, in our DFT code, with steps from PET-MAD (96 atoms): 52 s on 8 vCPUs (AMD EPYC).", "PBEsol relaxations and responses to fields and strains, for 1 phase, in our DFT code (96 atoms): 325 s on 16 vCPUs (AMD EPYC).", "the phases relaxed again in LDA, in our DFT code, with steps from PET-MAD (96 atoms): 50 s on 8 vCPUs (AMD EPYC).", "LDA relaxations and responses to fields and strains, for 1 phase, in our DFT code (96 atoms): 311 s on 16 vCPUs (AMD EPYC).", "HSE06 relaxations and responses to fields and strains, for 1 phase, in our DFT code (96 atoms): 120 s on one H200."]}